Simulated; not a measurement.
{"formula": "MnFeZn6", "space_group": "P4/mmm", "property": "magnetic moments under pressure", "method": {"name": "r²SCAN, from cells of slightly less and more volume with the shape and atoms relaxed, at 0 K", "program": "dft", "known_error": "In our tests of r²SCAN on three strongly magnetic metals, the net moment's fall with pressure was within 12% of the measured one in two of them, but three times too small in YFe₂, and in 29 crystals whose d ln m/d ln V was 1 or more, another meta-GGA found no magnetic order in half, and typically differed by a factor of two in the rest."}, "notes": ["The remaining notes are on the crystal's structure and ground state.", "r²SCAN puts the magnetic metals Cr, Fe and Co too low in energy beside many of their compounds, so one that has been made can seem unstable, most of all where that element is among its competing phases.", "r²SCAN can give a metal moments that are too large, or that the real one lacks, and can choose the wrong order."], "values": {"log_moment_slope_with_log_volume": 0.72, "hydrostatic_bulk_modulus_GPa": 107}, "structure": {"cell": {"a": 5.381, "c": 3.714}, "sites": [["Mn", "1a", 0, 0, 0], ["Fe", "1c", 0.5, 0.5, 0], ["Zn", "2f", 0, 0.5, 0], ["Zn", "4k", 0.2544, 0.2544, 0.5]], "relaxed_in": "r²SCAN", "starting_structure": "a calculated one from the Alexandria database"}, "ground_state": {"method": "r²SCAN", "program": "dft", "energy_above_hull_meV_per_atom": 4, "magnetic_order": "ferromagnetic"}, "notes_on_the_results": {"notes": ["With 2% less and more volume (steps of 0.02 in ln V), and the shape and atoms relaxed, in the same magnetic order, the pressure changes by +2.24 and −2.05 GPa, which is a bulk modulus of 107 GPa. Each 1% of volume changes a by 0.34% and c by 0.32%.", "The integral of the spin density's size, which is 0.90 μB per atom, changes by −1.49% when squeezed and by +1.41% when stretched, so d ln m/d ln V is 0.72. The net moment changes by −0.081 and +0.070 μB per formula unit."]}, "run_times": {"this_property": ["r²SCAN relaxation in a fixed cell, 5 runs (8 atoms, 800 k-points, spin-polarised): from 7 s (1 step) to 19 s (3 steps) on 16 vCPUs (AMD EPYC), summing to 55 s."]}}